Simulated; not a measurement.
{"formula": "Sc5Cu4Au", "space_group": "P4/mmm", "property": "orbital make-up of the electronic states", "method": {"name": "r²SCAN, with Löwdin's projections of the states", "program": "our DFT code", "known_error": "In our tests on 61 crystals, our DFT code and VASP agreed within 0.05 eV on a centre and 1 point on a share nine times in ten, but another choice of orbitals often changes a share by 10 to 60% of itself, and typically moves a centre by 0.1 eV, or by 0.3 for an early metal's d and 0.7 for a metal's p."}, "notes": ["Our DFT code projects the states on free atoms' orbitals, made orthogonal by Löwdin's method, and our own script averages over energy, so counts and shares are approximate.", "A shell's centre is the mean energy of the middle 80% of its filled states, over all its element's atoms, and its marks are the means around their 10% and 90% points. Its count includes its share of the bonds, so a formally empty shell has one too.", "Energies are from the Fermi level, and states are counted down to −12 eV, or −17 for Sc 3d. A shell may have gaps between its marks, so its centre is a mean and needn't be a level. Weight in a distant band can pull a mark far out, and the centre too.", "Densities of states are of both spins, and are converged to about 5%, except beside narrow peaks and in dips. Those at the Fermi level are averaged over about 0.1 eV, so beside a steep edge they take in its tail.", "The rest of the states lies in shells that aren't named, such as most elements' outer s, or in no orbital, as between the atoms. Most metals' empty p shells aren't projected on, so their neighbours' counts and shares take in part of that weight.", "The d shell of Sc is wide enough to take in part of the neighbours' states, so its weight in the filled states and at the Fermi level can be too high.", "These states are calculated without spin–orbit coupling, which would split Au 5d."], "values": {"filled_shells": {"Sc 3d": {"electrons_per_atom": 1.9, "centre_eV": -1.96, "lower_mark_eV": -4.6, "upper_mark_eV": -0.3}, "Cu 3d": {"electrons_per_atom": 9.7, "centre_eV": -3.35, "lower_mark_eV": -3.8, "upper_mark_eV": -2.8}, "Au 5d": {"electrons_per_atom": 9.6, "centre_eV": -5.29, "lower_mark_eV": -6.0, "upper_mark_eV": -4.1}}, "states_at_the_fermi_level_per_eV_per_atom": 0.62, "mean_states_per_eV_per_atom_in_ranges_from_the_fermi_level": {"−1.5 to 0 eV": 0.59, "−0.3 to 0 eV": 0.61, "0 to 0.3 eV": 0.66, "0 to 1.5 eV": 0.93}, "shares_at_the_fermi_level_percent": {"Sc 3d": 61, "Cu 3d": 7, "Au 5d": 1, "the rest": 31}, "states_at_the_fermi_level_per_eV_per_atom_of_its_element": {"Sc 3d": 0.76, "Cu 3d": 0.1, "Au 5d": 0.083}}, "structure": {"cell": {"a": 3.268, "c": 16.334}, "sites": [["Sc", "1a", 0, 0, 0], ["Sc", "2g", 0, 0, 0.1963], ["Sc", "2g", 0, 0, 0.392], ["Cu", "2h", 0.5, 0.5, 0.0976], ["Cu", "2h", 0.5, 0.5, 0.2939], ["Au", "1d", 0.5, 0.5, 0.5]], "relaxed_in": "r²SCAN", "starting_structure": "a calculated one from the Alexandria database"}, "ground_state": {"method": "r²SCAN", "program": "our DFT code", "energy_above_hull_meV_per_atom": 10, "magnetic_order": "none"}, "notes_on_the_results": {"notes": ["Within 1.5 eV of the Fermi level the density of states, per eV and atom and averaged over about 0.1 eV, is highest (1.63) at +0.70 eV. It stays above half of that from +0.33 to +0.88 eV. Within 1.5 eV of the Fermi level it is lowest (0.27) at +1.05 eV."]}, "run_times": {"this_property": ["Our DFT code, r²SCAN single point with density of states (10 atoms, 363 k-points, 1,600-point k-mesh for the density of states): 18 s on 16 vCPUs (AMD EPYC)."]}}